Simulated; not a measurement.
{"formula": "Ba2Ni3", "space_group": "P-3m1", "property": "plasma frequency and Fermi velocity", "method": {"name": "r²SCAN+rVV10", "program": "The DFT code and BoltzTraP2 26.3.1", "known_error": "In our tests on 28 metals, its plasma frequencies missed the measured ones by 13% in the median and were mostly too high, most of all in the magnets Fe and FeSn, at 1.7 and 2.6 times the measured."}, "notes": ["BoltzTraP2 interpolated the bands from 449 irreducible k-points. The sums over the Fermi surface are at 300 K, without spin–orbit coupling. The plasma frequency is Drude's, unscreened. All electrons are taken to have one mean free path λ, which isn't calculated. Correlations that make electrons heavier are left out.", "These are the figures of the magnetic order that is given, and can change much with that order."], "caution": "The crystal's structure or ground state is in some doubt; see the notes after the results.", "values": {"plasma_frequency_eV": 2.7, "rms_fermi_velocity_1e5_m_per_s": 3.17, "resistivity_times_mean_free_path_1e-16_ohm_m2": 24.7, "lowest_plasma_frequency_eV": 1.99, "highest_plasma_frequency_eV": 2.99, "resistivity_times_mean_free_path_along_best_axis_1e-16_ohm_m2": 20.3, "resistivity_times_mean_free_path_along_worst_axis_1e-16_ohm_m2": 43.5, "spin_polarisation_of_current_percent": 1}, "structure": {"cell": {"a": 4.142, "c": 9.151}, "sites": [["Ba", "2d", "1/3", "2/3", 0.2684], ["Ni", "1a", 0, 0, 0], ["Ni", "2d", "1/3", "2/3", 0.9695]], "relaxed_in": "r²SCAN+rVV10", "starting_structure": "a calculated one from the Open Quantum Materials Database"}, "ground_state": {"method": "r²SCAN+rVV10", "program": "dft", "energy_above_hull_meV_per_atom": 0, "magnetic_order": "ferromagnetic", "kind_of_order_is_decided_in_this_method": false}, "notes_on_the_results": {"notes": ["The plasma frequency is 2.99 eV in the ab plane and 1.99 along c, with a root mean square of 2.70.", "The resistivity times λ is 20.3 × 10⁻¹⁶ Ω m² in the ab plane and 43.5 along c, with a harmonic mean of 24.7.", "The mean plasma frequency is 1.92 eV for the majority spin and 1.90 eV for the minority spin, which add in squares. In these sums the two spins have 0.20 and 0.56 states per eV and atom, with root-mean-square velocities of 4.37 and 2.60 × 10⁵ m/s. With one relaxation time, the current's spin polarisation is 1%, in favour of the majority spin.", "The remaining notes are on the crystal's structure and ground state.", "The magnetic order is undecided, since the lowest states are too close to rank with confidence. DFT often gives a metal weak moments that the real one lacks, so this one's may not be real."]}, "run_times": {"this_property": ["r²SCAN+rVV10 single point with band energies, 5 runs (5 atoms, 882 k-points, spin-polarised): from 16 s (bands at 68 k-points) to 29 s (bands at 320 k-points) on 16 vCPUs (AMD EPYC), summing to 1.7 min.", "BoltzTraP2, band interpolation and Boltzmann transport, 3 runs (5 atoms): from 5 s (9 bands, 68 irreducible k-points) to 6 s (9 bands, 449 irreducible k-points) on 4 vCPUs (AMD EPYC), summing to 16 s.", "Together these used 28 vCPU-minutes."]}}